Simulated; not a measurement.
{"formula": "PbHCl3", "space_group": "P-1", "property": "refractive index and optical absorption", "method": {"name": "r²SCAN+rVV10 by independent particles, moved to HSE06's gap, without excitons, local fields, phonons or spin–orbit coupling", "program": "dft", "known_error": "In our tests on 54 crystals with direct gaps over 1.2 eV, it missed the refractive index measured below the gap by 3% on average, while Abbe numbers were about a quarter too high, and absorption near the edge was often only half the measured."}, "notes": ["Local fields would lower the index and the absorption most for light polarised perpendicular to its chains. If p, d or f levels of Pb form a band edge, spin–orbit coupling mixes them, which can brighten a weak or forbidden transition, though not one that parity forbids, and can shrink the spread between polarisations.", "The onsets share the error of HSE06's gap. In our tests on 56 compounds of Tl, Pb or Bi, HSE06 without spin–orbit coupling missed the measured gap by 0.5 eV on average, and was usually too wide.", "If this is a halide perovskite, its gap with the coupling is far too narrow: in our tests by 0.5 eV with germanium, and in static cubic cells by 1.1 to 2.1 with tin and 1.5 with lead.", "Coordinates of k are in the reciprocal axes of the conventional cell.", "The remaining notes are on the crystal's structure and ground state.", "Without spin–orbit coupling, the gap in r²SCAN+rVV10 of a halide of Tl or Pb is typically about 10% too narrow.", "With spin–orbit coupling a gap in r²SCAN+rVV10 is usually too narrow, so it needn't be nearer the real one than the gap without."], "caution": "Some of these results are doubtful; see the notes after them.", "values": {"refractive_index_at_long_wavelengths": 1.91, "electronic_permittivity": 3.64, "refractive_index_at_589_nm": 1.96, "refractive_index_at_589_nm_by_polarisation": {"at 34° from c": 1.89, "at 39° from a": 1.96, "at 30° from b": 2.03}, "birefringence_at_long_wavelengths": 0.133, "birefringence_at_589_nm": 0.146, "abbe_number": 24, "onset_of_direct_absorption_at_1_per_μm_eV": 4.93, "onset_above_band_gap_eV": 0.22, "onset_of_direct_absorption_at_10_per_μm_eV": 5.14, "direct_absorption_at_589_nm_per_μm": 0, "efficiency_of_an_ideal_solar_cell_0.5_μm_thick_by_direct_absorption_percent": 0.0}, "structure": {"cell": {"a": 5.646, "b": 7.113, "c": 7.052, "alpha": 69.74, "beta": 85.29, "gamma": 77.35}, "sites": [["Pb", "2i", 0.2093, 0.2045, 0.0324], ["H", "2i", 0.2693, 0.647, 0.3292], ["Cl", "2i", 0.0639, 0.4789, 0.2613], ["Cl", "2i", 0.2101, 0.9186, 0.8214], ["Cl", "2i", 0.4113, 0.7598, 0.3608]], "relaxed_in": "r²SCAN+rVV10", "starting_structure": "a calculated one from the Alexandria database"}, "ground_state": {"method": "r²SCAN+rVV10", "program": "dft", "energy_above_hull_meV_per_atom": 68, "magnetic_order": "none"}, "notes_on_the_results": {"notes": ["Every transition is moved up by 0.53 eV, which makes the least direct gap 4.93 eV, as in HSE06. The band gap in HSE06 is 4.71 eV, and without phonons nothing is absorbed between the two.", "The transition across r²SCAN+rVV10's least direct gap, at the zone-boundary point k = (0.5, 0, 0), is forbidden or nearly so: its Kane energy 2|p|²/m is under 0.01 eV. The first transition at that point whose mean Kane energy is 1 eV or more lies 0.45 eV higher.", "Some polarisation reaches 1 per μm at 4.93 eV, and at 5.02 eV all of them do, a spread of 0.10 eV. The first polarisation lies nearly perpendicular to the bc plane and the last at 34° from b, 88° apart.", "Up to 12 eV, the mean ε₂, smoothed by 0.1 eV, has peaks of 7.4 at 6.8 eV and 2.2 at 9.3 eV.", "Spin–orbit coupling, which is left out, narrows the least direct gap by 0.85 eV, and may move the onsets by as much."]}, "run_times": {"this_property": ["HSE06 single point with band energies (10 atoms, 24 k-points, bands at 5 k-points): 15 s on 16 vCPUs (Intel Xeon).", "r²SCAN+rVV10 single point with independent-particle optics (10 atoms, 72 k-points, 36-point k-mesh for the optics, 84 bands, k·p interpolation between the k-points): 59 s on 4 vCPUs (Intel Xeon).", "r²SCAN+rVV10 single point with independent-particle optics (10 atoms, 72 k-points, 1 k-point for the optics, 24 empty bands): 37 s on 4 vCPUs (Intel Xeon).", "Together these used 10 vCPU-minutes."]}}